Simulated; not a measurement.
{"formula": "C4H6NiO6", "space_group": "P2_1/c", "property": "relaxed structure and formation energy", "method": {"name": "r²SCAN+U+rVV10 (U = 2.4 eV on Ni)", "program": "dft", "known_error": "On molecular and organic crystals with hydrogen in our tests, none with a Hubbard U, it put 14 formation energies 0.1 eV per atom below their measured enthalpies, and made volumes 5% too small, on average. Its competing phases and elements may have used one too. Put on one zero, their energies agreed within 0.13 meV per atom in nine of ten, but about one magnetic run in fifty ended in another state."}, "notes": ["The hull is built from a list of measured and predicted phases of these elements, in the same method. Most of those were relaxed by a learned potential and then loosely by DFT, which in a few left the potential's cell as it was.", "The energies of the metals with a U, and of O₂, F₂ and Cl₂, each have a shift that is fitted to measured formation enthalpies.", "The formation energy leaves out zero-point energy, which matters with so much hydrogen.", "An organic compound can lie far above the hull and still keep, since its bonds change only over high barriers.", "The groups are judged by their atoms' distances, and leave out bonds to metals.", "A label such as H1 counts that element's sites, in the structure's order.", "The formation energy is relative to Ni's fitted energy, H₂ molecules, graphite and O₂'s fitted energy.", "Our list of phases has no other structure of this formula, so none was compared.", "In our tests on oxides of divalent Mn or Ni, the gap in r²SCAN with a U was mostly too narrow, by up to 1.8 eV.", "r²SCAN+U+rVV10 can choose the wrong magnetic order, or give one to a crystal that really has none."], "structure": {"cell": {"a": 4.978, "b": 6.894, "c": 8.951, "beta": 108.45}, "sites": [["Ni", "2a", 0, 0, 0], ["H", "4e", 0.2088, 0, 0.4163], ["H", "4e", 0.3472, 0.1851, 0.3234], ["H", "4e", 0.4695, 0.198, 0.0668], ["C", "4e", 0.0985, 0.7026, 0.2162], ["C", "4e", 0.1988, 0.1548, 0.3879], ["O", "4e", 0.1984, 0.617, 0.3473], ["O", "4e", 0.239, 0.6739, 0.6691], ["O", "4e", 0.265, 0.2332, 0.0289]], "relaxed_in": "r²SCAN+U+rVV10 (U = 2.4 eV on Ni)", "before_relaxation": {"source": "a measured one from the Crystallography Open Database", "space_group": "P2_1/c", "cell": {"a": 5.13, "b": 7.637, "c": 8.769, "beta": 108.89}, "sites": [["Ni", "2a", 0, 0, 0], ["H", "4e", 0.2473, 0.0823, 0.4023], ["H", "4e", 0.3417, 0.2345, 0.3114], ["H", "4e", 0.4523, 0.1784, 0.0509], ["C", "4e", 0.0762, 0.7358, 0.2297], ["C", "4e", 0.2204, 0.2049, 0.3725], ["O", "4e", 0.1754, 0.6443, 0.3555], ["O", "4e", 0.212, 0.6505, 0.687], ["O", "4e", 0.2847, 0.1903, 0.013]]}}, "values": {"formation_energy_eV_per_atom": -0.868, "energy_above_hull_meV_per_atom": 146, "band_gap_eV": 4.43, "gap_is_direct": false, "least_direct_gap_eV": 4.51, "density_g_per_cm3": 2.38, "volume_Å3_per_atom": 8.57, "magnetic_order": "antiferromagnetic", "kind_of_order_is_decided_in_this_method": true, "net_moment_μB_per_formula_unit": 0.0, "covalent_groups_of_non_metals_per_formula_unit": {"C2H3O3": 2}, "dimensions_of_bonding": 2, "is_polar": false, "nearest_neighbours_Å": {"H–O": 1.0, "H–C": 1.09, "C–O": 1.26, "Ni–O": 2.0}, "neighbours": {"Ni": "6 O (2 at 2.00, 2 at 2.04 and 2 at 2.09 Å) [NiO₆ octahedron, angles 80 to 100°]", "H1 and H2": "1 C at 1.09 Å", "H3": "1 O at 1.00 Å, facing 1 O at 1.68 Å (O–H···O 171°)", "C1": "2 O at 1.26 and 1.27 Å (122° apart) and 1 C at 1.51 Å", "C2": "2 H at 1.09 Å (109° apart), 1 O at 1.43 Å and 1 C at 1.51 Å (O–C–C 110°)", "O1 and O2": "1 C at 1.26 to 1.27 Å and 1 Ni at 2.00 to 2.09 Å (C–O–Ni 114 to 131°)", "O3": "1 H at 1.00 Å, 1 C at 1.43 Å and 1 Ni at 2.04 Å (C–O–Ni 111°)"}, "lowest_mixture_of_other_formulas": [{"formula": "H2O", "space_group": "R-3", "share_of_atoms": 0.529, "formation_energy_eV_per_atom": -1.085, "structure_is_from": "the Materials Project"}, {"formula": "NiCO3", "space_group": "R-3c", "share_of_atoms": 0.294, "formation_energy_eV_per_atom": -1.495, "structure_is_from": "the Materials Project"}, {"formula": "C", "share_of_atoms": 0.176}], "energy_above_that_mixture_meV_per_atom": 146}, "measured": ["Measured at 298 K: a = 5.130 Å, b = 7.637 Å, c = 8.769 Å and β = 108.89° (Acta Crystallographica E, 2004; COD 2203380). The relaxed volume is 10.3% smaller. In the measured cell, the relaxed fractional coordinates put the farthest atom 0.68 Å from its measured place.", "Measured: volume 9.56 Å³/atom (298 K, diffraction)."], "notes_on_the_results": {"notes": ["DFT reaches this structure both by itself and after a learned potential has taken the relaxation's first steps. No distortion of lower symmetry was looked for, except any that an order of spins or orbitals brings, so the crystal may be unstable against one.", "Its volume ends 10% smaller and its cell's b ends 10% shorter than in the measured structure from which it began. The calculation leaves out thermal and zero-point expansion.", "The strongest bonds, judged by their lengths, form layers, and the shortest contact between those is H–O at 1.68 Å. Between atoms other than H it is O–O at 2.67 Å.", "Occupations of the d shells' natural orbitals, out of 1 for each spin, with U = 2.4 eV on Ni: Ni, majority 1.00 × 4, 0.99 and minority 1.00 × 2, 0.99, 0.14, 0.12.", "The band gap is indirect, from the zone-boundary point k = (0, 0.5, 0) to the zone-boundary point k = (0.5, 0, −0.5). The least direct gap lies at the zone-boundary point k = (0.5, 0, −0.5). Here k is in the reciprocal axes of the conventional cell."]}, "run_times": {"relaxation_and_ground_state": ["The learned potential PET-OMat, first guess at the structure, which DFT may not use (34 atoms): 18 s on 4 vCPUs (AMD EPYC).", "r²SCAN+U+rVV10 single point, 21 runs: from 6 s (34 atoms, 36 k-points, spin-polarised, light settings) to 25 s (68 atoms, 56 k-points, spin-polarised, light settings) on 16 vCPUs (AMD EPYC), summing to 4.5 min.", "r²SCAN+U+rVV10 relaxation, 9 runs (spin-polarised): from 9 s (34 atoms, 24 k-points, 2 steps) to 60 s (68 atoms, 18 k-points, 18 steps) on 16 vCPUs (AMD EPYC), summing to 4.5 min.", "r²SCAN+U+rVV10 single point with band energies, 3 runs (34 atoms, 144 k-points, spin-polarised): from 26 s (bands at 30 k-points) to 53 s (bands at 132 k-points) on 16 vCPUs (AMD EPYC), summing to 1.8 min.", "Together these used 2.9 vCPU-hours."]}}